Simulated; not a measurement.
{"material": "amorphous Hf₈₄Al₉Zr₇ oxide", "family": "amorphous high-κ oxides", "design": {"base": "Hf", "second": "Zr", "second_percent": 7, "third": "Al", "third_percent": 9, "fourth": null, "fourth_percent": 0, "nitrogen": 0}, "nominal_atomic_percent": {"Al": 3.05, "Hf": 28.43, "O": 66.16, "Zr": 2.37}, "method": "One cell of this glass, which learned potentials quenched from the melt and DFT then relaxed. One cell's values scatter about the glass's. Springs kept the hot anions from pairing. So fast a quench leaves more disorder than a real glass has, and the composition may really crystallise or unmix. VASP then calculated the cells in r²SCAN+rVV10 at one k-point, without spin. A cell counts as relaxed if no force is over 0.15 eV/Å. A learned potential proposes how the ions follow a strain or a field, and directions in which it slides are pinned. That can leave one cell's modulus a fifth too high. The moduli are Voigt's averages, an upper bound. Neighbours are counted within 1.32 times the cation's usual distance to its three nearest anions, and their means are over the cations. The mean bond length averages each kind of bond's median. The formation energy is from the elements' crystals and molecules, whose runs had their own cutoff and k-meshes, with no correction. The electrons' responses are plain r²SCAN's. The spectrum is of independent electrons on a finer mesh, with the empty bands raised by HSE06's shift. Tauc's line is fitted where α is 30,000 to 200,000 per cm, and no gap is given where it ends well below the cells' lowest transitions. The index is at 633 nm, from ε∞ in a finite field, with that spectrum's dispersion.", "check_against_measurements": {"summary": "Against measurements on dense films and bulk glasses of oxides and oxynitrides, this method's mean error, and its root-mean-square error in a change, were: density 1% low and 5% (45 cases); Young's modulus 18% low and 21% (29 cases); index 1% high and 3% (34 cases); dielectric constant κ 3% low and 37% (76 cases); Tauc gap 13% low and 23% (31 cases, and 1 with no value). Over amorphous materials of all sorts, they were 1% high and 2% for 50 bond lengths, and 1% high and 13% for 53 coordination numbers. No formation energy or thermal conductivity was compared.", "properties": {"density": {"bar": "met", "least_change_taken_as_resolved": "12%"}, "Young's modulus": {"bar": "missed, with an error in a change of 21% (23% among films), against a bar of 11% and 64% for predicting no change", "least_change_taken_as_resolved": "26%"}, "refractive index": {"bar": "missed, with an error in a change of 4.1% among films, against a bar of 3.5% and 19% for predicting no change", "least_change_taken_as_resolved": "7%"}, "dielectric constant κ": {"bar": "missed, with an error in a change of 37% (45% among films), against a bar of 15% and 90% for predicting no change", "least_change_taken_as_resolved": "57%"}, "Tauc gap": {"bar": "missed, with an error in a change of 23%, against a bar of 9% and 39% for predicting no change", "least_change_taken_as_resolved": "26%"}, "mean bond length": {"bar": "missed, with an error in a change of 2.7% among films, against a bar of 2% and 22% for predicting no change", "least_change_taken_as_resolved": "4%"}, "mean coordination number": {"bar": "missed, with an error in a change of 13% (15% among films), against a bar of 10% and 69% for predicting no change", "least_change_taken_as_resolved": "17%"}}}, "atoms_in_the_cell": {"Al": 2, "Hf": 29, "O": 67, "Zr": 3}, "density_g_per_cm3": 8.897, "youngs_modulus_gpa": 144.151, "mean_coordination": 6.235, "mean_bond_length_angstrom": 2.096, "formation_energy_ev_per_atom": -3.692, "bulk_modulus_gpa": 144.751, "shear_modulus_gpa": 54.029, "failures": [], "structure_from_the_learned_potential": {"cubic_cell_side_angstrom": 10.738, "positions_angstrom": {"Al": [[4.246, 1.84, 1.981], [4.686, 9.756, 2.343]], "Hf": [[9.262, 8.02, 6.748], [4.763, 9.7, 9.517], [5.111, 6.682, 1.948], [8.498, 2.438, 6.145], [2.149, 10.665, 0.246], [9.718, 5.536, 3.964], [3.563, 1.49, 7.688], [4.631, 6.437, 9.437], [5.711, 3.885, 7.247], [10.19, 10.373, 8.998], [0.232, 2.906, 9.593], [1.304, 6.906, 5.718], [8.607, 5.127, 8.754], [9.766, 10.51, 2.0], [1.079, 3.607, 6.5], [2.121, 5.458, 0.873], [1.754, 8.291, 2.945], [7.776, 8.436, 3.397], [6.459, 9.752, 6.698], [1.042, 2.512, 2.588], [5.879, 3.943, 0.319], [0.574, 0.297, 5.447], [7.251, 1.514, 9.15], [4.398, 6.447, 5.796], [6.648, 1.222, 3.907], [1.662, 7.472, 8.957], [8.916, 3.399, 1.501], [7.561, 8.496, 10.129], [3.421, 3.835, 4.336]], "O": [[7.682, 3.412, 7.863], [7.381, 2.633, 0.139], [7.762, 6.409, 3.866], [1.914, 2.699, 8.161], [3.541, 8.14, 9.354], [10.428, 10.023, 6.941], [2.632, 5.769, 9.553], [0.788, 0.998, 9.986], [7.369, 0.744, 7.272], [8.738, 6.796, 9.996], [8.362, 6.39, 7.289], [1.777, 2.665, 4.636], [5.567, 10.662, 5.064], [2.443, 0.401, 6.234], [3.966, 9.752, 0.731], [0.298, 7.186, 7.518], [0.328, 5.098, 5.416], [9.797, 8.572, 2.78], [1.035, 9.583, 1.56], [0.729, 6.777, 10.728], [10.088, 1.758, 1.349], [6.116, 8.422, 8.477], [6.096, 5.284, 5.822], [4.811, 2.704, 3.463], [5.352, 2.282, 8.556], [7.87, 8.875, 5.487], [10.295, 3.697, 3.075], [9.318, 9.742, 0.084], [3.398, 0.504, 9.472], [5.695, 7.602, 0.106], [9.425, 4.047, 10.336], [1.134, 9.318, 9.531], [4.71, 5.535, 3.819], [9.314, 1.503, 9.014], [5.728, 8.413, 2.851], [4.537, 5.561, 7.648], [10.542, 2.064, 6.26], [2.468, 4.136, 2.592], [10.114, 7.309, 5.033], [2.558, 1.29, 1.767], [4.293, 5.382, 0.483], [0.253, 0.675, 3.486], [2.945, 7.382, 4.503], [7.919, 10.445, 2.783], [6.398, 5.061, 1.9], [6.359, 5.015, 9.355], [4.053, 2.984, 6.343], [5.165, 8.257, 5.828], [6.611, 10.513, 10.011], [9.117, 5.436, 1.879], [2.675, 5.145, 5.816], [8.596, 4.192, 5.021], [5.423, 0.572, 2.313], [4.502, 2.672, 0.527], [7.865, 7.941, 1.376], [4.585, 10.352, 7.475], [10.45, 4.191, 7.997], [6.538, 2.79, 5.436], [7.468, 2.884, 2.841], [2.747, 7.743, 6.946], [8.622, 9.105, 8.418], [3.123, 7.179, 1.82], [0.683, 6.508, 2.629], [1.288, 9.095, 4.901], [3.337, 9.694, 3.46], [8.423, 1.031, 4.841], [1.178, 3.672, 0.482]], "Zr": [[3.474, 9.408, 5.503], [6.736, 4.527, 4.012], [9.786, 7.121, 1.139]]}}, "structure_relaxed_by_dft": {"cubic_cell_side_angstrom": 10.707, "positions_angstrom": {"Al": [[4.23, 1.827, 1.977], [4.675, 9.723, 2.333]], "Hf": [[9.231, 7.994, 6.728], [4.74, 9.673, 9.505], [5.114, 6.647, 1.957], [8.489, 2.418, 6.141], [2.122, 10.628, 0.248], [9.696, 5.525, 3.958], [3.548, 1.488, 7.683], [4.642, 6.444, 9.383], [5.696, 3.86, 7.2], [10.146, 10.337, 8.967], [0.227, 2.892, 9.561], [1.303, 6.894, 5.698], [8.582, 5.115, 8.723], [9.736, 10.484, 1.998], [1.102, 3.604, 6.485], [2.138, 5.439, 0.858], [1.768, 8.271, 2.94], [7.744, 8.41, 3.398], [6.455, 9.707, 6.712], [1.041, 2.514, 2.575], [5.835, 3.931, 0.289], [0.566, 0.294, 5.426], [7.222, 1.522, 9.125], [4.392, 6.439, 5.785], [6.648, 1.195, 3.894], [1.663, 7.446, 8.928], [8.881, 3.399, 1.492], [7.529, 8.462, 10.11], [3.415, 3.832, 4.315]], "O": [[7.656, 3.395, 7.845], [7.351, 2.629, 0.146], [7.736, 6.383, 3.846], [1.906, 2.69, 8.159], [3.515, 8.119, 9.355], [10.396, 9.988, 6.924], [2.635, 5.734, 9.498], [0.766, 0.987, 9.952], [7.339, 0.753, 7.251], [8.744, 6.796, 9.95], [8.312, 6.364, 7.248], [1.77, 2.666, 4.607], [5.546, 10.622, 5.063], [2.429, 0.418, 6.223], [3.933, 9.72, 0.737], [0.293, 7.174, 7.49], [0.323, 5.08, 5.41], [9.736, 8.547, 2.777], [1.002, 9.54, 1.557], [0.751, 6.757, 10.706], [10.054, 1.758, 1.33], [6.061, 8.351, 8.458], [6.076, 5.26, 5.79], [4.809, 2.692, 3.45], [5.328, 2.294, 8.55], [7.84, 8.848, 5.47], [10.266, 3.696, 3.057], [9.278, 9.7, 0.08], [3.368, 0.495, 9.449], [5.673, 7.613, 0.111], [9.39, 4.04, 10.3], [1.108, 9.285, 9.506], [4.701, 5.531, 3.795], [9.281, 1.507, 8.972], [5.703, 8.384, 2.855], [4.53, 5.524, 7.619], [10.531, 2.058, 6.246], [2.478, 4.134, 2.572], [10.085, 7.297, 5.017], [2.541, 1.281, 1.764], [4.297, 5.386, 0.471], [0.255, 0.669, 3.462], [2.962, 7.385, 4.504], [7.881, 10.414, 2.779], [6.392, 5.01, 1.877], [6.376, 5.031, 9.326], [4.023, 2.97, 6.314], [5.163, 8.239, 5.831], [6.59, 10.478, 9.966], [9.092, 5.43, 1.869], [2.668, 5.14, 5.784], [8.574, 4.165, 4.999], [5.419, 0.567, 2.294], [4.461, 2.655, 0.515], [7.826, 7.899, 1.371], [4.583, 10.331, 7.47], [10.412, 4.181, 7.961], [6.526, 2.765, 5.428], [7.465, 2.846, 2.846], [2.75, 7.712, 6.945], [8.54, 9.096, 8.361], [3.127, 7.153, 1.824], [0.685, 6.5, 2.652], [1.287, 9.07, 4.882], [3.33, 9.688, 3.446], [8.43, 0.998, 4.845], [1.166, 3.666, 0.488]], "Zr": [[3.49, 9.41, 5.486], [6.723, 4.49, 3.998], [9.766, 7.112, 1.129]]}}, "run_times": ["melt and quench on the learned potential PET-MAD-S 1.6 (with VASP's single points, to correct its pressure), 6 runs (100 to 103 atoms): 3,586 to 6,032 s each on 4 vCPUs (AMD EPYC, Intel Xeon).", "r²SCAN+rVV10 relaxation in VASP, 6 runs (100 to 103 atoms): 285 to 550 s each on 16 vCPUs (AMD EPYC, Intel Xeon).", "r²SCAN response to a field in VASP, 4 runs (100 to 101 atoms): 1,175 to 1,903 s each on 16 vCPUs (AMD EPYC, Intel Xeon).", "r²SCAN+rVV10 force constants in VASP, 4 runs (100 to 101 atoms): 643 to 826 s each on 16 vCPUs (AMD EPYC, Intel Xeon).", "r²SCAN+rVV10 elastic constants in VASP, 6 runs (100 to 103 atoms): 806 to 1,464 s each on 16 vCPUs (AMD EPYC, Intel Xeon).", "HSE06 levels in VASP, 4 runs (100 to 101 atoms): 207 to 321 s each on 16 vCPUs (AMD EPYC).", "r²SCAN optical spectrum in VASP, 4 runs (100 to 101 atoms): 555 to 875 s each on 16 vCPUs (AMD EPYC)."]}